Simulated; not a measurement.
{"material": "amorphous SiO₂/largely crystalline HfO₂ with an oxide layer of 75% Sc and 25% Ta", "family": "dipole layers between amorphous silica and largely crystalline hafnia", "design": {"dopant": "Ta", "codopant": "Sc", "share": 75}, "added_cations_1e14_per_cm2": {"Sc": 5.44, "Ta": 1.81}, "method": "Learned potentials made this structure. NEP89 quenched the two films, and PET-MAD relaxed them, and then, with every mass set to 25 u, melted the middle of the stack at 5000 K, held it at 3200 K for 4.5 ps, cooled it to 1400 K in 9 ps and then to 100 K, and relaxed it. r²SCAN at 500 eV (PAW, Γ point, dipole correction) then relaxed it for up to 12 steps, towards 0.12 eV/Å. Atoms tagged 0 stayed where the potentials put them, and those tagged 2 moved as one body. The undoped stacks' and crystalline oxides' values were calculated beforehand in the DFT code, with the same PAW files. A threshold shift is the vacuum step of a blank, which is the same stack with a layer of HfO₂, less this stack's.", "check_against_measurements": "This method missed its check: for six elements, differences between mean shifts were 0.32 V off, where 0.25 was allowed and predicting no change gives 0.44. That supports a large change's direction, and not its size. The other quantities are unchecked. Measured with Sc alone, in other stacks: −0.05 V for a whole film of its oxide, with fixed charge taken out (Adachi et al., ECS Transactions 11(4), 157, 2007).", "limits": "There is no silicon channel, gate metal or fixed charge, and the layer was put at the interface by hand. The potentials have no explicit long-range electrostatics. PET-MAD's energies favour large dipoles more than r²SCAN's do, so it probably exaggerates differences between layers. The slab's free faces can set its gap. The melt's height is fixed by an assumed volume for each oxide, which the added thickness mostly repeats.", "note": "This is one small glass. Its step scatters from glass to glass by 0.6 to 1.2 V, depending on the layer, so only the mean of many is a prediction. A state's shares are as the DFT code divides it among the atoms, and another division would give other shares.", "zero_of_the_shifts": "The blank only adds HfO₂ to HfO₂, which should shift nothing, yet its vacuum step lies 0.26 ± 0.05 V from that of the stack with no layer, for an unknown cause. So the zero of these shifts is unsure by about that much, and those from the blank were mostly more negative than the measured ones. This layer's mean shift is negative from the blank and positive from the stack with no layer, so the calculation doesn't show which way it moves a threshold.", "threshold_shift_of_all_cells_V": {"mean": -0.131, "standard_error": 0.081, "cells": 126, "mean_from_the_stack_with_no_layer": 0.129}, "r2SCAN": {"vacuum_step_hafnia_less_silica_eV": -2.906, "slab_gap_eV": 3.014, "highest_filled_state_shares": {"O": 0.94, "Si": 0.02, "Hf": 0.0, "Sc": 0.03, "Ta": 0.01}, "lowest_empty_state_shares": {"O": 0.36, "Si": 0.01, "Hf": 0.11, "Sc": 0.01, "Ta": 0.53}, "threshold_shift_V": 1.568, "largest_force_left_eV_per_angstrom": 0.088, "dopants": {"Sc": {"effective_coordination_number": 4.28, "oxygen_bond_angstrom": 2.017, "share_of_its_oxygens_on_Si": 0.43, "share_of_its_oxygens_on_Hf": 0.52}, "Ta": {"effective_coordination_number": 5.26, "oxygen_bond_angstrom": 1.951, "share_of_its_oxygens_on_Si": 0.36, "share_of_its_oxygens_on_Hf": 0.55}}, "Si_O_Si_bridges": 40, "oxygens_on_one_Si": 16, "O_O_bonds": 0}, "structure_from_the_learned_potentials": {"cell_angstrom": [10.5, 10.5, 29.0], "elements": "O Si O O O O Si O O O Si O O O Si O O Si O Si O Si O O O Si O Si Si O Si Si O O O O Si O O O O O Si O O O O O Si Si Si Si O O O O O O O O Si O O Si Si Si O O Si O Si O Hf O O O Hf Hf Hf O O O Hf Hf O O O Hf Hf O O Hf O O O O Hf O O Hf Hf Hf O O O O O O Hf O Hf O O O O O Hf O Hf Hf O Hf O Hf O O O O O O Hf O Hf O O O O O Hf Hf O O O O O O Sc Ta O Ta O O O O O O O Sc O O O Sc Sc Sc O Sc", "tags": "1010111101100101101110101000101111011100001000010010101001000001011011002222222111221221121211111221122211222111212121212121212122112212121112111111111111111111111111", "positions_angstrom": [[6.326, 2.706, 13.631], [9.276, 6.598, 8.766], [10.452, 4.227, 11.028], [2.996, 5.014, 5.049], [6.914, 2.348, 11.08], [2.275, 3.141, 13.019], [7.782, 3.77, 16.581], [6.759, 7.604, 11.075], [1.563, 6.036, 6.78], [9.702, 5.587, 13.041], [9.985, 5.71, 11.459], [9.256, 2.443, 7.333], [2.486, 1.594, 8.773], [3.456, 6.011, 15.091], [8.118, 1.306, 7.222], [7.248, 10.195, 10.578], [8.895, 6.15, 10.284], [5.619, 5.34, 8.32], [2.727, 0.492, 11.149], [3.492, 0.648, 9.722], [6.919, 4.833, 11.936], [3.418, 9.474, 7.303], [1.338, 0.622, 13.288], [8.483, 7.932, 8.247], [0.553, 9.525, 11.468], [4.455, 5.193, 5.752], [5.246, 6.572, 5.389], [1.819, 4.564, 6.116], [6.214, 3.366, 12.136], [4.248, 5.209, 7.409], [1.253, 8.123, 11.972], [0.886, 3.223, 10.194], [0.477, 1.722, 10.784], [4.62, 3.586, 11.891], [0.328, 7.123, 8.712], [5.114, 6.486, 12.589], [6.696, 9.137, 11.702], [2.437, 3.594, 10.48], [0.644, 3.569, 8.62], [4.739, 2.2, 7.466], [10.146, 8.079, 6.338], [4.772, 8.794, 6.727], [1.134, 0.546, 11.693], [6.522, 4.073, 7.801], [7.016, 1.912, 6.188], [3.622, 9.763, 8.905], [6.17, 6.789, 7.847], [4.986, 1.173, 9.952], [5.922, 2.996, 6.71], [5.887, 7.631, 6.474], [6.616, 1.099, 10.08], [8.675, 8.676, 6.822], [0.564, 6.896, 11.25], [8.685, 10.321, 6.871], [7.532, 9.23, 13.064], [0.257, 4.085, 6.013], [2.465, 3.141, 6.637], [1.311, 7.742, 13.596], [2.119, 8.528, 7.156], [7.323, 1.287, 8.637], [10.026, 3.853, 7.466], [3.101, 0.407, 6.57], [5.366, 3.873, 5.45], [6.109, 6.141, 11.341], [0.922, 7.451, 7.219], [9.753, 1.605, 15.66], [10.157, 2.52, 14.387], [9.201, 5.213, 7.867], [3.057, 4.013, 11.918], [5.479, 5.524, 9.925], [3.167, 1.871, 7.318], [7.318, 8.254, 5.984], [9.76, 2.476, 22.422], [8.405, 9.48, 23.882], [3.154, 5.976, 23.892], [8.405, 5.975, 23.884], [9.773, 5.975, 22.415], [7.104, 4.223, 23.521], [9.773, 9.477, 22.413], [9.693, 6.003, 20.255], [2.864, 8.24, 11.84], [1.411, 4.038, 15.513], [1.858, 7.725, 23.522], [7.11, 7.726, 23.513], [10.186, 4.126, 18.613], [8.346, 0.74, 21.932], [5.955, 2.478, 23.95], [0.224, 2.148, 18.483], [8.042, 7.632, 19.914], [3.097, 4.218, 21.941], [2.221, 5.35, 18.342], [1.85, 0.728, 23.529], [7.11, 5.934, 20.023], [3.967, 9.553, 20.332], [7.772, 4.813, 17.821], [4.243, 8.291, 18.032], [5.758, 9.516, 17.628], [0.703, 2.476, 23.951], [5.626, 4.224, 22.137], [5.273, 1.808, 15.03], [3.256, 4.253, 19.727], [4.521, 5.976, 22.419], [0.377, 4.223, 22.139], [5.965, 5.981, 23.942], [1.365, 0.244, 19.121], [9.471, 2.281, 20.201], [3.109, 7.728, 21.938], [5.624, 0.73, 22.137], [4.508, 2.477, 22.428], [0.821, 9.01, 16.692], [3.085, 0.839, 19.821], [4.102, 6.019, 20.291], [5.966, 9.474, 23.943], [8.127, 4.768, 15.367], [5.636, 7.728, 22.125], [4.466, 3.957, 18.163], [7.103, 0.729, 23.521], [6.973, 2.782, 19.722], [4.52, 9.478, 22.421], [0.134, 9.3, 18.437], [3.146, 2.479, 23.91], [3.308, 7.76, 19.645], [8.347, 4.217, 21.933], [8.348, 4.365, 19.79], [0.713, 5.98, 23.946], [1.948, 2.672, 19.438], [3.154, 9.479, 23.893], [4.402, 2.484, 20.264], [0.377, 0.73, 22.138], [3.096, 0.74, 21.943], [1.975, 2.163, 14.619], [3.714, 0.998, 14.191], [1.852, 4.223, 23.528], [8.397, 2.478, 23.901], [9.395, 9.424, 20.303], [0.387, 7.727, 22.129], [6.357, 2.939, 16.654], [8.36, 7.728, 21.928], [8.122, 0.58, 19.778], [0.31, 6.028, 18.4], [6.892, 9.204, 19.454], [0.713, 9.473, 23.945], [8.946, 0.288, 15.37], [8.953, 2.633, 16.74], [4.297, 0.936, 18.2], [5.228, 9.717, 11.986], [0.304, 7.843, 15.265], [5.585, 2.389, 18.491], [0.694, 1.52, 16.501], [3.507, 6.939, 13.449], [6.75, 0.819, 18.276], [2.721, 5.521, 12.31], [6.878, 8.196, 16.695], [3.713, 2.874, 15.754], [3.996, 8.548, 14.258], [5.941, 0.068, 15.818], [10.387, 6.11, 16.404], [8.223, 6.69, 16.473], [1.341, 7.749, 19.221], [8.879, 7.845, 15.076], [9.237, 7.589, 18.229], [3.618, 9.932, 12.915], [10.113, 4.554, 14.628], [3.047, 4.647, 16.385], [9.436, 0.491, 18.293], [7.592, 9.423, 14.948]]}, "structure_after_r2SCAN": {"cell_angstrom": [10.5, 10.5, 29.0], "elements": "O Si O O O O Si O O O Si O O O Si O O Si O Si O Si O O O Si O Si Si O Si Si O O O O Si O O O O O Si O O O O O Si Si Si Si O O O O O O O O Si O O Si Si Si O O Si O Si O Hf O O O Hf Hf Hf O O O Hf Hf O O O Hf Hf O O Hf O O O O Hf O O Hf Hf Hf O O O O O O Hf O Hf O O O O O Hf O Hf Hf O Hf O Hf O O O O O O Hf O Hf O O O O O Hf Hf O O O O O O Sc Ta O Ta O O O O O O O Sc O O O Sc Sc Sc O Sc", "tags": "1010111101100101101110101000101111011100001000010010101001000001011011002222222111221221121211111221122211222111212121212121212122112212121112111111111111111111111111", "positions_angstrom": [[6.322, 2.722, 13.622], [9.276, 6.598, 8.766], [10.457, 4.233, 11.055], [2.996, 5.014, 5.049], [6.907, 2.345, 11.076], [2.233, 3.201, 13.018], [7.683, 3.822, 16.501], [6.761, 7.598, 11.044], [1.563, 6.036, 6.78], [9.687, 5.661, 13.033], [9.984, 5.723, 11.445], [9.256, 2.443, 7.333], [2.486, 1.594, 8.773], [3.42, 6.016, 15.05], [8.118, 1.306, 7.222], [7.231, 10.196, 10.543], [8.889, 6.154, 10.286], [5.619, 5.34, 8.32], [2.705, 0.496, 11.137], [3.486, 0.65, 9.711], [6.917, 4.834, 11.937], [3.418, 9.474, 7.303], [1.271, 0.647, 13.264], [8.483, 7.932, 8.247], [0.555, 9.522, 11.437], [4.455, 5.193, 5.752], [5.246, 6.572, 5.389], [1.819, 4.564, 6.116], [6.205, 3.369, 12.117], [4.248, 5.209, 7.409], [1.254, 8.124, 11.931], [0.874, 3.233, 10.187], [0.463, 1.73, 10.76], [4.606, 3.583, 11.903], [0.328, 7.123, 8.712], [5.14, 6.496, 12.591], [6.679, 9.132, 11.645], [2.429, 3.59, 10.475], [0.644, 3.569, 8.62], [4.739, 2.2, 7.466], [10.146, 8.079, 6.338], [4.772, 8.794, 6.727], [1.109, 0.55, 11.663], [6.522, 4.073, 7.801], [7.016, 1.912, 6.188], [3.622, 9.763, 8.905], [6.17, 6.789, 7.847], [4.973, 1.186, 9.964], [5.922, 2.996, 6.71], [5.887, 7.631, 6.474], [6.601, 1.105, 10.062], [8.675, 8.676, 6.822], [0.582, 6.885, 11.225], [8.685, 10.321, 6.871], [7.503, 9.255, 13.013], [0.257, 4.085, 6.013], [2.465, 3.141, 6.637], [1.309, 7.77, 13.559], [2.119, 8.528, 7.156], [7.323, 1.287, 8.637], [10.026, 3.853, 7.466], [3.101, 0.407, 6.57], [5.366, 3.873, 5.45], [6.115, 6.138, 11.324], [0.922, 7.451, 7.219], [9.663, 1.652, 15.59], [10.077, 2.55, 14.314], [9.201, 5.213, 7.867], [3.048, 4.029, 11.901], [5.469, 5.515, 9.93], [3.167, 1.871, 7.318], [7.318, 8.254, 5.984], [9.613, 2.551, 22.344], [8.258, 9.555, 23.805], [3.008, 6.051, 23.815], [8.258, 6.051, 23.806], [9.626, 6.05, 22.338], [6.957, 4.299, 23.444], [9.626, 9.552, 22.336], [9.575, 6.083, 20.183], [2.865, 8.23, 11.807], [1.323, 4.056, 15.503], [1.711, 7.801, 23.445], [6.963, 7.802, 23.436], [10.095, 4.201, 18.558], [8.2, 0.815, 21.854], [5.808, 2.553, 23.873], [0.117, 2.212, 18.409], [7.94, 7.704, 19.824], [2.95, 4.294, 21.864], [2.117, 5.438, 18.278], [1.703, 0.803, 23.452], [7.003, 6.009, 19.939], [3.83, 9.621, 20.257], [7.681, 4.862, 17.747], [4.127, 8.349, 17.968], [5.653, 9.563, 17.552], [0.556, 2.551, 23.874], [5.479, 4.299, 22.06], [5.196, 1.85, 14.97], [3.15, 4.329, 19.635], [4.374, 6.052, 22.342], [0.23, 4.299, 22.061], [5.818, 6.056, 23.864], [1.244, 0.321, 19.018], [9.359, 2.348, 20.132], [2.962, 7.804, 21.86], [5.478, 0.805, 22.06], [4.362, 2.553, 22.351], [0.726, 9.028, 16.605], [2.96, 0.909, 19.732], [3.982, 6.093, 20.227], [5.819, 9.55, 23.866], [8.025, 4.812, 15.287], [5.489, 7.803, 22.048], [4.361, 4.032, 18.091], [6.956, 0.804, 23.443], [6.868, 2.847, 19.646], [4.373, 9.553, 22.344], [0.016, 9.367, 18.326], [2.999, 2.554, 23.833], [3.181, 7.823, 19.562], [8.2, 4.292, 21.856], [8.24, 4.441, 19.7], [0.566, 6.055, 23.868], [1.849, 2.746, 19.353], [3.007, 9.554, 23.816], [4.294, 2.547, 20.194], [0.23, 0.806, 22.061], [2.949, 0.815, 21.865], [1.924, 2.17, 14.569], [3.677, 1.042, 14.089], [1.705, 4.298, 23.451], [8.25, 2.553, 23.824], [9.278, 9.49, 20.23], [0.24, 7.802, 22.051], [6.267, 2.986, 16.608], [8.213, 7.804, 21.851], [8.004, 0.647, 19.693], [0.203, 6.1, 18.308], [6.776, 9.264, 19.389], [0.566, 9.549, 23.867], [8.846, 0.337, 15.34], [8.874, 2.706, 16.66], [4.173, 1.013, 18.127], [5.202, 9.682, 11.926], [0.205, 7.87, 15.163], [5.474, 2.449, 18.421], [0.592, 1.554, 16.446], [3.519, 6.952, 13.412], [6.623, 0.867, 18.219], [2.74, 5.55, 12.263], [6.782, 8.242, 16.664], [3.637, 2.878, 15.724], [3.984, 8.568, 14.227], [5.849, 0.109, 15.764], [10.279, 6.157, 16.325], [8.109, 6.73, 16.38], [1.219, 7.833, 19.146], [8.779, 7.905, 15.029], [9.136, 7.652, 18.142], [3.607, 9.935, 12.862], [10.053, 4.572, 14.591], [2.973, 4.667, 16.331], [9.308, 0.56, 18.217], [7.495, 9.474, 14.888]]}, "run_times": ["melt and quench of 2 cells with the learned potential PET-MAD, 64 runs (166 atoms): 2,144 to 5,477 s each on 4 vCPUs (AMD EPYC, Intel Xeon).", "r²SCAN relaxation, 127 runs (166 atoms): 121 to 1,001 s each on 16 vCPUs (AMD EPYC, Intel Xeon).", "HSE06 single point, 4 runs (166 atoms): 422 to 528 s each on 16 vCPUs (AMD EPYC)."]}